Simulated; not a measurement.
{"formula": "Si3N4", "space_group": "P6_3/m", "property": "band gap's change with temperature", "method": {"name": "the non-adiabatic theory of Allen, Heine and Cardona, with r²SCAN's electrons and harmonic phonons from displaced atoms in a supercell, and a learned potential's thermal expansion", "program": "VASP 6.6.1, with our DFT code for the Born charges, the electronic permittivity and the expansion's effect on the gap; UPET 0.3.1 for the learned potentials; phonopy 4.13.0 to test the phonons; and our own scripts for the force constants, the longest polar waves, Fröhlich's estimate and the expansion", "known_error": "In our tests on tetrahedral group IV, III–V and II–VI semiconductors, 12 slopes near 300 K were typically 12% off measurement, mostly too gentle, and 15 zero-point shifts 40% off (most against the values in Miglio et al., arXiv:2011.12765), mostly too large in size, but other crystals may err far more: in LiH the method missed nearly all of the gap's measured fall from 0 to 300 K."}, "notes": ["Each shift, and each change of the cell, is from the static crystal, whose atoms are at rest. A band edge's shift is positive upward in energy. The edges' wave vectors are the ground state's, and a real or warm crystal may order its valleys otherwise. Excitons, spin–orbit coupling and the phonons' anharmonicity are left out.", "The thermal expansion is by the quasi-harmonic approximation to first order, in the learned potential PET-OMAD, on a structure that the potential relaxed and DFT didn't. Its strains are put on the cell that is given, and DFT gives their effect on the gap.", "Such potentials' expansions are typically 10 to 20% off measurement, and sometimes far more, and they often err on which axis expands more.", "The phonons were calculated in one supercell, of 126 atoms and with one wave vector for its electrons, and interpolated to a mesh of 10×10×36, with a correction for longer polar waves.", "A broadening of the levels by 20 meV leaves the polar phonons' part of the slope unsure by about 20%, and usually too steep.", "Fröhlich's binding, αħω, is what the field of the polar phonons alone would give a carrier at its band edge, and is only for comparison. Its mass is the square of the mean of √m over directions and over the edge's bands, a polar phonon's energy from the edge.", "A band edge's k is in the reciprocal vectors of the cell that is given.", "The gap at 300 K is the ground state's gap plus the shift, so it has that gap's error.", "The remaining notes are on the crystal's structure and ground state.", "The gap in r²SCAN is typically 20 to 30% too narrow, by our tests."], "structure": {"cell": {"a": 7.606, "c": 2.906}, "sites": [["Si", "6h", 0.1754, 0.406, 0.25], ["N", "2c", "1/3", "2/3", 0.25], ["N", "6h", 0.3303, 0.2991, 0.25]], "relaxed_in": "r²SCAN", "starting_structure": "a measured one from the Crystallography Open Database"}, "values": {"slope_at_300_K_meV_per_K": -0.31, "zero_point_shift_meV": -431, "shift_at_300_K_meV": -471, "change_from_0_to_300_K_meV": -40, "band_gap_at_300_K_in_r²SCAN_eV": 4.52, "by_vibrations_at_a_fixed_lattice": {"slope_at_300_K_meV_per_K": -0.29, "zero_point_shift_meV": -401, "shift_at_300_K_meV": -439}, "by_thermal_expansion": {"slope_at_300_K_meV_per_K": -0.02, "zero_point_shift_meV": -30, "shift_at_300_K_meV": -32}, "valence_edge_at_a_fixed_lattice": {"at": "a point near k = (0, 0, 0.17)", "slope_at_300_K_meV_per_K": 0.13, "zero_point_shift_meV": 200, "shift_at_300_K_meV": 217}, "conduction_edge_at_a_fixed_lattice": {"at": "Γ", "slope_at_300_K_meV_per_K": -0.16, "zero_point_shift_meV": -201, "shift_at_300_K_meV": -222}, "frohlich_coupling": {"hole": 1.4, "electron": 1.0}, "frohlich_binding_meV": {"hole": 166, "electron": 127}, "frohlich_mass_m_e": {"hole": 1.1, "electron": 0.66}, "mean_electronic_permittivity": 4.0, "mean_static_permittivity": 7.7, "mean_polar_phonon_meV": 122, "mean_phonon_meV": 78, "rms_displacement_along_one_axis_pm": {"N": {"0 K": 4.8, "300 K": 6.0}, "Si": {"0 K": 3.8, "300 K": 5.0}}, "volume_change_in_a_learned_potential_percent": {"0 K": 0.72, "300 K": 0.73}, "axes_change_at_300_K_in_a_learned_potential_percent": {"a": 0.24, "c": 0.24}}, "measured": ["Measured on Si3N4 (Fd-3m): band gap 5.05 eV.", "Measured on Si3N4 (amorphous): band gap 5.0 eV (298 K).", "Measured on Si3N4 (amorphous): band gap 5.0 eV (stoichiometric).", "Measured: electronic permittivity 4.", "Measured: static permittivity 7.9 (β, ceramic, 298 K).", "Measured: static permittivity 7.9 (ceramic, hot-pressed, at 10 GHz)."], "ground_state": {"method": "r²SCAN", "program": "our DFT code", "energy_above_hull_meV_per_atom": 0, "band_gap_eV": 4.99, "magnetic_order": "none"}, "notes_on_the_results": {"notes": ["A second learned potential, PET-MAD, gives its own expansion, likewise of a structure that it relaxed, which moves the gap by −45 meV at 0 K and −53 meV at 300 K, with a slope of −0.058 meV/K.", "Halving that mesh moves the shifts at 0 and 300 K by 7 and 6 meV, and the slope by 0.01 meV/K.", "In VASP's runs for the vibrations, the gap between the wave vectors of the ground state's edges is 4.98 eV before any shift."]}, "run_times": {"this_property": ["Our DFT code, r²SCAN single point, 8 runs (14 atoms): from 2 s (72 k-points) to 6 s (325 k-points) on 4 vCPUs, summing to 29 s.", "Our DFT code, r²SCAN DFPT permittivity and Born charges with their ground state (14 atoms, 72 k-points, 128-point k-mesh for the field's response in a reduced basis): 70 s on 4 vCPUs (Intel Xeon 6975P-C).", "The learned potential PET-OMAD, relaxation, and quasi-harmonic phonons in supercells (14-atom unit cell): 2.5 min on 4 vCPUs (AMD EPYC).", "Our DFT code, r²SCAN single point with band energies, 8 runs (14 atoms, 72 k-points): from 5 s (bands at 38 k-points) to 5 s (bands at 1 k-point) on 4 vCPUs, summing to 40 s.", "The learned potential PET-MAD, relaxation, and quasi-harmonic phonons in supercells (14-atom unit cell): 3.5 min on 4 vCPUs (AMD EPYC)."]}}